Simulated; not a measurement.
{"fragment": "Ir(CO)2", "formula": "IrC2O2", "face": "Ir(100)", "about": "Part of a network of reactions for the thermal atomic layer deposition of Ir on itself. The slab was cut from the crystal at rev-vdW-DF2's lattice (a = 3.859 Å), and is 7.7 Å thick, with its lowest 60% of atoms held. In rev-vdW-DF2 its surface energy is 22% above that of the lowest face that was tried, (111). In rev-vdW-DF2's tests of this slab with Cl, CO and an adatom, a finer k-mesh than the energies' moved an energy of adsorption by up to 0.009 eV (0.5%), a wider cell (where the site was the same) by 0.02 eV (0.9%), and more held layers by 0.06 eV (3.3%), where the percentages are of those energies' mean size. This face is as it was cut. A real clean Ir(100) takes on a denser, nearly hexagonal top layer, which many adsorbates undo, and which wasn't calculated.", "method": "Plane-wave PAW DFT. rev-vdW-DF2 made the structures and vibrations, from starts that learned potentials proposed, and r²SCAN+rVV10, optB88-vdW and RPBE are single points on those structures. optB88-vdW is close kin to rev-vdW-DF2, so their agreement shows little, and RPBE has no dispersion, so it binds large fragments too weakly. A star marks what is adsorbed. Each fragment is alone in its cell on a clean face, where a film that grows is crowded and rough. Energies are electronic, with no zero-point energy unless they say so. The slab is Ir80, with its lowest 48 atoms held, in a cell of 1.19 nm² by 25 Å, with a dipole correction. Its k-mesh is 2×2 shifted for structures and 3×3 shifted for energies, which are extrapolated from a Gaussian smearing of 0.2 eV. Each energy had a search for lower electronic states. rev-vdW-DF2's also tested for a magnet, and the other methods have spin only where it found one. Free molecules and solids were relaxed in rev-vdW-DF2 too, in cells and meshes of their own, and each method has one cutoff for them and the slab. Atoms count as bonded within 1.22 times the sum of their covalent radii plus 0.1 Å, and hollows of different stacking aren't told apart. Wavenumbers are with the slab held still, so by the reduced mass the stretch of a bond to one of its atoms is too low, by up to about half where that atom is much the lighter.", "search": "The learned potential PET-MAD relaxed 112 starts, which were made by docking it at random sites. It then tried 96 changes to the lowest. Another learned potential relaxed 144 more starts. DFT relaxed 5 of the proposed structures.", "known_errors": ["Against 9 binding energies of H, O and small molecules on Ru, Rh and Ir, derived from measurements, the mean absolute error was 0.33 eV (29% of the mean size) in rev-vdW-DF2, 0.49 (43%) in r²SCAN+rVV10, 0.33 (29%) in optB88-vdW and 0.29 (25%) in RPBE. In rev-vdW-DF2, all of them were too strong. RPBE's error is mostly that of NH₃ and two alkanes, which it binds too weakly or not at all. In rev-vdW-DF2, 7 differences between them of over 0.2 eV (0.61 on average) were 25% off, and 100% had the right sign. So rev-vdW-DF2 missed our pass mark (0.2 eV and 25%, with differences under 50% off and 85% right in sign). Trends between faces are barely tested. No measured case had a halogen, a precursor or a large ligand, or was on Mo or a compound.", "In all 26 whole reactions that were checked against tabulated enthalpies (of metal halides, carbonyls and RuO₄), all four methods put the way from the gaseous precursor to the film too far uphill, by a mean 1.6 to 1.9 eV a molecule (47% to 57% of the mean size). Their spread doesn't show this error, and how it's shared among the steps is unknown.", "A random 75 early fragments were searched again, about three times as hard and from another seed. In rev-vdW-DF2 that found a state over 0.1 eV lower (3% of a mean formation energy) in 6 of them, by at most 0.8 eV. The larger ones among them had had about 50 to 65 starts on PET-MAD, where later ones have 112."], "first_starts_that_became_something_else_on_PET-MAD": {"Ir(CO)* + CO*": 37, "IrC(CO)* + O*": 1}, "formation_energy_eV": {"reaction": "Ir(solid) + 2 CH4(g) + 2 H2O(g) → Ir(CO)2* + 6 H2(g)", "rev-vdW-DF2": 2.11, "r²SCAN+rVV10": 2.4, "optB88-vdW": 1.89, "RPBE": 2.54, "range": "0.65 eV, 29% of their mean size (0.51 eV without RPBE)", "signs": "agree"}, "in_rev-vdW-DF2": {"bonded": "Ir to 4 Ir", "bonds_to_the_slab_Å": {"Ir1–Ir(s)": [2.66, 2.66, 2.67, 2.67]}, "own_bonds_Å": {"Ir1–C2": 1.89, "C2–O3": 1.15, "Ir1–C4": 1.89, "C4–O5": 1.15}, "bader_charge_e": 0.03, "bader_charges_e": {"Ir1": 0.3, "C2": 0.95, "O3": -1.08, "C4": 0.95, "O5": -1.08}, "work_function_eV": {"clean": 5.81, "with_it": 5.87}, "d_band_centre_of_the_bonded_atoms_when_clean_eV": -2.02, "largest_move_of_a_slab_atom_Å": 0.05, "wavenumbers_cm-1": "22 30 48 77 85 91 129 384 393 395 470 474 490 1979 2012", "poses_and_their_eV_above_it_on_the_structures_mesh": [["Ir to 4 Ir", 0.0], ["Ir to 4 Ir; C to 1 Ir", 0.06], ["Ir to 4 Ir; C to 1 Ir (×2)", 0.09]], "structure_Å": "Ir1 0.00 0.00 1.86; C2 1.04 1.04 3.04; O3 1.66 1.66 3.79; C4 -1.03 -1.03 3.05; O5 -1.65 -1.64 3.80; Ir(s) -1.38 1.38 0.04; Ir(s) -1.38 -1.38 0.04; Ir(s) 1.38 1.38 0.04; Ir(s) 1.38 -1.38 0.04"}, "run_times": ["a search for a fragment's poses with the learned potential PET-MAD (85 atoms): 995 s on 16 vCPUs (AMD EPYC).", "relaxations with a learned potential, and not DFT (85 atoms): 43 s on one shared H100.", "rev-vdW-DF2 relaxation of a slab, 6 runs (80 to 85 atoms): 58 to 689 s each on 16 vCPUs (AMD EPYC, Intel Xeon).", "rev-vdW-DF2 single point on a slab, with a search for lower electronic states, 4 runs (80 to 85 atoms): 29 to 748 s each on 16 vCPUs (AMD EPYC, Intel Xeon).", "r²SCAN+rVV10 single point on a slab, with a search for lower electronic states, 2 runs (80 to 85 atoms): 193 to 635 s each on 16 vCPUs (AMD EPYC, Intel Xeon).", "optB88-vdW single point on a slab, with a search for lower electronic states, 2 runs (80 to 85 atoms): 49 to 109 s each on 16 vCPUs (AMD EPYC).", "RPBE single point on a slab, with a search for lower electronic states, 2 runs (80 to 85 atoms): 56 to 117 s each on 16 vCPUs (AMD EPYC, Intel Xeon).", "rev-vdW-DF2 force constants of an adsorbate by finite differences in the DFT code (85 atoms): 1,255 s on 16 vCPUs (Intel Xeon)."]}